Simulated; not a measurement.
{"formula": "SrPtF6", "space_group": "P-31c", "property": "effective masses", "method": {"name": "r²SCAN without spin–orbit coupling or phonons, as the bare bands' conductivity masses, averaged over each edge's carriers at 300 K", "program": "The DFT code and BoltzTraP2 26.3.1"}, "notes": ["A carrier's mass is the harmonic mean over directions.", "The distance to the next band is the least at one k-point, among the states within 0.1 eV of the edge.", "Spin–orbit coupling on its heavy atoms can change the masses markedly.", "The remaining notes are on the crystal's structure and ground state.", "In our tests on compounds of Rh, Ir, Pd, Pt or Au with oxygen or a halogen, the gap in r²SCAN was typically 30 to 50% narrower than HSE06's, which may itself be too wide.", "With spin–orbit coupling a gap in r²SCAN is usually too narrow, so it needn't be nearer the real one than the gap without."], "caution": "Some of these results are doubtful; see the notes after them.", "values": {"electron_mass_mₑ": 5.6, "electron_masses_by_direction_mₑ": {"in the ab plane": 8.1, "along c": 3.4}, "electron_density_of_states_mass_mₑ": 11, "effective_density_of_conduction_states_at_300_K_per_cm3": 9.6e+20, "conduction_bottom_at": "M", "distance_to_the_next_conduction_band_eV": 0.01, "hole_mass_mₑ": 8.2, "hole_masses_by_direction_mₑ": {"in the ab plane": 20, "along c": 3.7}, "hole_density_of_states_mass_mₑ": 15, "effective_density_of_valence_states_at_300_K_per_cm3": 1.5e+21, "valence_top_at": "M", "distance_to_the_next_valence_band_eV": 0.0}, "structure": {"cell": {"a": 5.304, "c": 10.292}, "sites": [["Sr", "2c", "1/3", "2/3", 0.25], ["Pt", "2b", 0, 0, 0], ["F", "12i", 0.027, 0.3072, 0.6119]], "relaxed_in": "r²SCAN", "starting_structure": "a calculated one from the Alexandria database"}, "ground_state": {"method": "r²SCAN", "program": "dft", "energy_above_hull_meV_per_atom": 36, "magnetic_order": "none"}, "notes_on_the_results": {"notes": ["The remaining notes are on the crystal's structure and ground state.", "The crystal lies 36 meV per atom above another structure of this formula, one from our own calculations in space group R-3."], "on_the_method": {"known_error": "We have no test on bands as narrow as its electrons' and holes', whose masses depend strongly on the functional, and whose real carriers often hop as small polarons."}}, "run_times": {"this_property": ["r²SCAN single point with band energies (16 atoms, 48 k-points, bands at 35 k-points): 20 s on 4 vCPUs (Intel Xeon).", "r²SCAN single point with band energies, 4 runs (16 atoms, 48 k-points): from 23 s (bands at 188 k-points) to 34 s (bands at 320 k-points) on 16 vCPUs (AMD EPYC), summing to 1.8 min.", "BoltzTraP2, band interpolation and Boltzmann transport (16 atoms, 10 bands, 404 irreducible k-points): 7 s on 4 vCPUs (AMD EPYC).", "Together these used 31 vCPU-minutes."]}}